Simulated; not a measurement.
{"formula": "NaSc(SeO3)2", "space_group": "Pnma", "property": "formation and cohesive energy", "units": {"formation energy": "eV per atom", "cohesive energy": "eV per atom"}, "notes": ["The measured volume is a single paper's, mostly at room temperature, and other papers' can differ from it by 1 or 2%.", "These energies are for 0 K, without zero-point motion, and without spin–orbit coupling unless their method names it.", "The starting structure is a measured one from the Crystallography Open Database, with 40 atoms in the primitive cell.", "A method without structure_from relaxed the crystal itself. Its time sums all of its runs on this crystal, with any search of magnetic orders. A method with structure_from starts from that ground state, whose runs its time leaves out, and so does one with relaxed_again_from, which then relaxes the crystal by its own method. Runs on elements and free atoms, which many crystals share, are mostly left out too. Machines differ, so like runs' times can differ severalfold. K-points are counted before symmetry."], "calculated": {"the local density approximation": [{"method": "LDA", "program": "our DFT code", "notes": ["Its PAW files were made for PBE, and in tests two programs' LDA formation energies typically differed by 0.01 eV per atom, and by 0.02 in oxides."], "values": {"formation energy": -1.99}, "volume_above_measured_percent": -5.3, "vCPU_hours": 0.27, "longest_run": "Our DFT code, LDA single point (40 atoms, 24 k-points, spin-polarised): 30 s on 4 vCPUs (AMD EPYC)"}], "GGAs": [{"method": "BLYP", "program": "our DFT code", "values": {"formation energy": -1.749}, "volume_above_measured_percent": 10.1, "vCPU_hours": 0.45, "longest_run": "Our DFT code, BLYP relaxation (40 atoms, 24 k-points, 8 steps): 45 s on 16 vCPUs (AMD EPYC)"}, {"method": "PBE", "program": "VASP 6.6.1", "values": {"formation energy": -1.718}, "volume_above_measured_percent": 6.0}, {"method": "PBE", "program": "our DFT code", "values": {"formation energy": -1.721}, "volume_above_measured_percent": 5.8, "vCPU_hours": 0.29, "longest_run": "Our DFT code, PBE single point (40 atoms, 24 k-points, spin-polarised): 31 s on 4 vCPUs (AMD EPYC)"}, {"method": "PBEsol", "program": "our DFT code", "values": {"formation energy": -1.785}, "volume_above_measured_percent": 0.1, "vCPU_hours": 0.45, "longest_run": "Our DFT code, PBEsol relaxation (40 atoms, 24 k-points, 7 steps): 38 s on 16 vCPUs (AMD EPYC)"}, {"method": "PBEsol", "program": "VASP 6.6.1", "values": {"formation energy": -1.783}, "volume_above_measured_percent": 0.2}, {"method": "revPBE", "program": "our DFT code", "values": {"formation energy": -1.592}, "volume_above_measured_percent": 10.9, "vCPU_hours": 0.29, "longest_run": "Our DFT code, revPBE single point (40 atoms, 24 k-points, spin-polarised): 32 s on 4 vCPUs (AMD EPYC)", "notes_on_the_results": {"notes": ["Its formation energy is from bcc Na (space group Im-3m), hcp Sc (space group P6_3/mmc, ferromagnetic in revPBE, unlike the real metal), trigonal Se (space group P3_121) and O₂ molecules."]}}, {"method": "RPBE", "program": "our DFT code", "values": {"formation energy": -1.585}, "volume_above_measured_percent": 12.1, "vCPU_hours": 0.3, "longest_run": "Our DFT code, RPBE single point (40 atoms, 24 k-points, spin-polarised): 32 s on 4 vCPUs (AMD EPYC)", "notes_on_the_results": {"notes": ["Its formation energy is from bcc Na (space group Im-3m), hcp Sc (space group P6_3/mmc, ferromagnetic in RPBE, unlike the real metal), trigonal Se (space group P3_121) and O₂ molecules."]}}], "GGAs with dispersion forces": [{"method": "BEEF-vdW", "program": "VASP 6.6.1", "values": {"formation energy": -1.727}, "volume_above_measured_percent": 6.7, "notes_on_the_results": {"notes": ["Its formation energy is from bcc Na (space group Im-3m), hcp Sc (space group P6_3/mmc, ferromagnetic in BEEF-vdW, unlike the real metal), trigonal Se (space group P3_121) and O₂ molecules."]}}, {"method": "optB86b-vdW", "program": "VASP 6.6.1", "values": {"formation energy": -1.837}, "volume_above_measured_percent": 0.5}, {"method": "optB88-vdW", "program": "VASP 6.6.1", "values": {"formation energy": -1.885}, "volume_above_measured_percent": 1.2}, {"method": "PBE+D3", "program": "our DFT code", "values": {"formation energy": -1.77}, "volume_above_measured_percent": 0.9, "vCPU_hours": 0.44, "longest_run": "Our DFT code, PBE+D3 single point (40 atoms, 24 k-points, spin-polarised): 50 s on 4 vCPUs (AMD EPYC)"}, {"method": "rev-vdW-DF2", "program": "VASP 6.6.1", "values": {"formation energy": -1.824}, "volume_above_measured_percent": 1.0}, {"method": "revPBE+D3", "program": "our DFT code", "values": {"formation energy": -1.702}, "volume_above_measured_percent": 0.5, "vCPU_hours": 0.37, "longest_run": "Our DFT code, revPBE+D3 single point (40 atoms, 24 k-points, spin-polarised): 32 s on 4 vCPUs (AMD EPYC)"}, {"method": "rVV10", "program": "VASP 6.6.1", "values": {"formation energy": -1.837}, "volume_above_measured_percent": 2.6}, {"method": "vdW-DF-cx", "program": "VASP 6.6.1", "values": {"formation energy": -1.793}, "volume_above_measured_percent": 0.1}, {"method": "vdW-DF2", "program": "VASP 6.6.1", "values": {"formation energy": -1.882}, "volume_above_measured_percent": 7.8}, {"method": "vdW-DF3-opt2", "program": "VASP 6.6.1", "values": {"formation energy": -1.851}, "volume_above_measured_percent": 0.0}], "meta-GGAs": [{"method": "LAK", "program": "VASP 6.6.1", "values": {"formation energy": -1.902}, "volume_above_measured_percent": 1.7, "notes_on_the_results": {"notes": ["Its formation energy is from bcc Na (space group Im-3m), hcp Sc (space group P6_3/mmc, ferromagnetic in LAK, unlike the real metal), trigonal Se (space group P3_121) and O₂ molecules."]}}, {"method": "MS2", "program": "VASP 6.6.1", "values": {"formation energy": -1.795}, "volume_above_measured_percent": 0.9, "notes_on_the_results": {"notes": ["Its formation energy is from bcc Na (space group Im-3m), hcp Sc (space group P6_3/mmc, ferromagnetic in MS2, unlike the real metal), trigonal Se (space group P3_121) and O₂ molecules."]}}, {"method": "revTPSS", "program": "VASP 6.6.1", "notes": ["In our tests this functional took one or more elements, which it isn't run on, to energies that seem too low by over 0.1 eV per atom. A compound could do the same."], "values": {"formation energy": -1.721}, "volume_above_measured_percent": 2.6}, {"method": "r²SCAN", "program": "our DFT code", "values": {"formation energy": -1.862, "cohesive energy": 4.58}, "volume_above_measured_percent": 0.6, "vCPU_hours": 0.48, "longest_run": "Our DFT code, r²SCAN single point with band energies (40 atoms, 24 k-points, bands at 59 k-points): 24 s on 16 vCPUs (AMD EPYC)", "notes_on_the_results": {"notes": ["Its formation energy is from bcc Na (space group Im-3m), hcp Sc (space group P6_3/mmc, ferromagnetic in r²SCAN, unlike the real metal; the moments lower it by about 40 meV per atom), trigonal Se (space group P3_121) and O₂ molecules."]}}, {"method": "r²SCAN", "program": "VASP 6.6.1", "values": {"formation energy": -1.871, "cohesive energy": 4.57}, "volume_above_measured_percent": 0.5, "notes_on_the_results": {"notes": ["Its formation energy is from bcc Na (space group Im-3m), hcp Sc (space group P6_3/mmc, ferromagnetic in r²SCAN, unlike the real metal; the moments lower it by about 40 meV per atom), trigonal Se (space group P3_121) and O₂ molecules."]}}, {"method": "r²SCAN+D3", "program": "our DFT code", "values": {"formation energy": -1.892}, "volume_above_measured_percent": -1.5, "vCPU_hours": 0.48, "longest_run": "Our DFT code, r²SCAN+D3 single point with band energies (40 atoms, 24 k-points, bands at 59 k-points): 33 s on 16 vCPUs (AMD EPYC)", "notes_on_the_results": {"notes": ["Its formation energy is from bcc Na (space group Im-3m), hcp Sc (space group P6_3/mmc, ferromagnetic in r²SCAN+D3, unlike the real metal; the moments lower it by about 40 meV per atom), trigonal Se (space group P3_121) and O₂ molecules."]}}, {"method": "r²SCAN+D4", "program": "our DFT code", "values": {"formation energy": -1.899}, "volume_above_measured_percent": -1.0, "vCPU_hours": 0.4, "longest_run": "Our DFT code, r²SCAN+D4 single point with band energies (40 atoms, 24 k-points, bands at 59 k-points): 20 s on 16 vCPUs (AMD EPYC)", "notes_on_the_results": {"notes": ["Its formation energy is from bcc Na (space group Im-3m), hcp Sc (space group P6_3/mmc, ferromagnetic in r²SCAN+D4, unlike the real metal; the moments lower it by about 40 meV per atom), trigonal Se (space group P3_121) and O₂ molecules."]}}, {"method": "r²SCAN+rVV10", "program": "our DFT code", "values": {"formation energy": -1.905, "cohesive energy": 4.69}, "volume_above_measured_percent": -1.7, "vCPU_hours": 0.46, "longest_run": "Our DFT code, r²SCAN+rVV10 single point with band energies (40 atoms, 24 k-points, bands at 59 k-points): 24 s on 16 vCPUs (AMD EPYC)", "notes_on_the_results": {"notes": ["Its formation energy is from bcc Na (space group Im-3m), hcp Sc (space group P6_3/mmc, ferromagnetic in r²SCAN+rVV10, unlike the real metal; the moments lower it by about 40 meV per atom), trigonal Se (space group P3_121) and O₂ molecules."]}}, {"method": "SCAN", "program": "VASP 6.6.1", "values": {"formation energy": -1.907}, "volume_above_measured_percent": -0.5, "notes_on_the_results": {"notes": ["Its formation energy is from bcc Na (space group Im-3m), hcp Sc (space group P6_3/mmc, ferromagnetic in SCAN, unlike the real metal), trigonal Se (space group P3_121) and O₂ molecules."]}}], "hybrid functionals": [{"method": "B3LYP", "program": "our DFT code", "values": {"formation energy": -1.836}, "volume_above_measured_percent": 5.6, "vCPU_hours": 1.7, "longest_run": "Our DFT code, B3LYP relaxation (40 atoms, 6 k-points, 7 steps): 2.4 min on 16 vCPUs (AMD EPYC)", "notes_on_the_results": {"notes": ["Its formation energy is from bcc Na (space group Im-3m), hcp Sc (space group P6_3/mmc, ferromagnetic in the lowest state that our search found in B3LYP, unlike the real metal), trigonal Se (space group P3_121) and O₂ molecules."]}}, {"method": "HSE06", "program": "our DFT code", "values": {"formation energy": -1.773}, "volume_above_measured_percent": 2.3, "vCPU_hours": 1.1, "longest_run": "Our DFT code, HSE06 relaxation (40 atoms, 6 k-points, 6 steps): 54 s on 16 vCPUs (AMD EPYC)", "notes_on_the_results": {"notes": ["Its formation energy is from bcc Na (space group Im-3m), hcp Sc (space group P6_3/mmc, ferromagnetic in the lowest state that our search found in HSE06, unlike the real metal; the moments lower it by about 60 meV per atom), trigonal Se (space group P3_121) and O₂ molecules."]}}, {"method": "HSE06", "program": "VASP 6.6.1", "values": {"formation energy": -1.773}, "volume_above_measured_percent": 2.4, "notes_on_the_results": {"notes": ["Its formation energy is from bcc Na (space group Im-3m), hcp Sc (space group P6_3/mmc, ferromagnetic in the lowest state that our search found in HSE06, unlike the real metal; the moments lower it by about 60 meV per atom), trigonal Se (space group P3_121) and O₂ molecules."]}}, {"method": "HSE06+D3", "program": "our DFT code", "values": {"formation energy": -1.824}, "volume_above_measured_percent": -2.7, "vCPU_hours": 1.1, "longest_run": "Our DFT code, HSE06+D3 relaxation (40 atoms, 6 k-points, 6 steps): 69 s on 16 vCPUs (AMD EPYC)", "notes_on_the_results": {"notes": ["Its formation energy is from bcc Na (space group Im-3m), hcp Sc (space group P6_3/mmc, ferromagnetic in the lowest state that our search found in HSE06+D3, unlike the real metal; the moments lower it by about 60 meV per atom), trigonal Se (space group P3_121) and O₂ molecules."]}}, {"method": "HSEsol", "program": "our DFT code", "values": {"formation energy": -1.841}, "volume_above_measured_percent": -1.8, "vCPU_hours": 3.1, "longest_run": "Our DFT code, HSEsol relaxation (40 atoms, 6 k-points, 5 steps): 4.6 min on 16 vCPUs (AMD EPYC)", "notes_on_the_results": {"notes": ["Its formation energy is from bcc Na (space group Im-3m), hcp Sc (space group P6_3/mmc, ferromagnetic in the lowest state that our search found in HSEsol, unlike the real metal), trigonal Se (space group P3_121) and O₂ molecules."]}}, {"method": "PBE0", "program": "our DFT code", "values": {"formation energy": -1.781}, "volume_above_measured_percent": 2.0, "vCPU_hours": 1.9, "longest_run": "Our DFT code, PBE0 single point with band energies (40 atoms, 18 k-points, bands at 3 k-points): 1.9 min on 32 vCPUs (Intel Xeon)", "notes_on_the_results": {"notes": ["Its formation energy is from bcc Na (space group Im-3m), hcp Sc (space group P6_3/mmc, ferromagnetic in the lowest state that our search found in PBE0, unlike the real metal), trigonal Se (space group P3_121) and O₂ molecules."]}}, {"method": "r²SCAN0", "program": "our DFT code", "values": {"formation energy": -1.875}, "volume_above_measured_percent": -1.0, "vCPU_hours": 1.2, "longest_run": "Our DFT code, r²SCAN0 relaxation (40 atoms, 6 k-points, 6 steps): 71 s on 16 vCPUs (AMD EPYC)", "notes_on_the_results": {"notes": ["Its formation energy is from bcc Na (space group Im-3m), hcp Sc (space group P6_3/mmc, ferromagnetic in the lowest state that our search found in r²SCAN0, unlike the real metal), trigonal Se (space group P3_121) and O₂ molecules."]}}, {"method": "r²SCANh", "program": "our DFT code", "values": {"formation energy": -1.867}, "volume_above_measured_percent": -0.1, "vCPU_hours": 1.0, "longest_run": "Our DFT code, r²SCANh relaxation (40 atoms, 6 k-points, 6 steps): 63 s on 16 vCPUs (AMD EPYC)", "notes_on_the_results": {"notes": ["Its formation energy is from bcc Na (space group Im-3m), hcp Sc (space group P6_3/mmc, ferromagnetic in the lowest state that our search found in r²SCANh, unlike the real metal; the moments lower it by about 75 meV per atom), trigonal Se (space group P3_121) and O₂ molecules."]}}]}, "without_a_value": [{"methods": ["AM05 in VASP"], "why": "It ran, and gave no value of this that we count. Its report says: Elemental O couldn't be calculated in AM05, so there is no formation energy."}, {"methods": ["r²SCAN in ABINIT"]}, {"methods": ["r²SCAN-L in VASP"], "why": "Our set-up doesn't run it."}, {"methods": ["OFR2 in VASP"], "why": "Our set-up doesn't run it."}]}